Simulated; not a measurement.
{"formula": "Cd3Te2Se", "space_group": "Cc", "property": "point defect", "of": {"defect": "Li on Cd's site", "site": ["Cd", "4a", 0, 0.0756, 0]}, "method": {"name": "r²SCAN+rVV10 supercell at one k-point, searched from several starting structures in PBEsol, corrected for its size, and set against HSE06's band edges", "program": "VASP 6.6.1, with our DFT code for the band edges and the permittivity, and pydefect 0.10.1 for the correction", "known_error": "Twenty-four acceptors' levels were 0.26 eV from measured ones on average, and mostly too deep; formation energies were 0.5 eV off for Schottky and Frenkel pairs, nearly all in halides, and a like calculation of neutral oxygen vacancies was 0.8 eV off."}, "notes": ["Only the nearest neighbours are listed, so longer bonds may be left out.", "The remaining notes are on the crystal's structure and ground state.", "Without spin–orbit coupling, a narrow gap in r²SCAN+rVV10 of a compound of Sb, Te, Hg or Tl can be too wide as well as too narrow.", "With spin–orbit coupling a gap in r²SCAN+rVV10 is usually too narrow, so it needn't be nearer the real one than the gap without."], "caution": "Some of these results are doubtful; see the notes after them.", "structure": {"cell": {"a": 7.808, "b": 13.531, "c": 7.801, "beta": 109.37}, "sites": [["Cd", "4a", 0, 0.0756, 0], ["Cd", "4a", 0.0038, 0.2404, 0.5182], ["Cd", "4a", 0.0236, 0.4164, 0.0196], ["Te", "4a", 0.3831, 0.0846, 0.1373], ["Te", "4a", 0.3844, 0.2533, 0.6368], ["Se", "4a", 0.3839, 0.42, 0.138]], "relaxed_in": "r²SCAN+rVV10", "starting_structure": "a calculated one from the Alexandria database"}, "values": {"host_band_gap_eV": 1.47, "stable_charges": [0, -1], "transition_levels": [{"charges": "0/-1", "above_valence_band_eV": 0.05, "below_conduction_band_eV": 1.42, "kind": "shallow acceptor"}], "formation_energy_with_fermi_level_at_valence_band_top_eV": {"0": 1.05, "-1": 1.11}, "formation_energy_with_fermi_level_in_mid_gap_eV": 0.37, "growth_for_these_energies": {"favours_the_defect": "most", "chemical_potentials_from_elements_at_0_K_eV": {"Li": -1.92, "Cd": -1.03}, "in_equilibrium_with": ["the phases into which the crystal would decompose, in its place", "elemental Te", "solid CdSe from the Materials Project", "solid CdTe from the Materials Project", "solid Li₂Se from the Materials Project"]}}, "ground_state": {"method": "r²SCAN+rVV10", "program": "our DFT code", "energy_above_hull_meV_per_atom": 7, "magnetic_order": "none"}, "notes_on_the_results": {"notes": ["Charges from +1 to −1 were calculated, in a supercell of 48 atoms whose images lie 11.9 Å apart. There, at one mean-value k-point, away from Γ, VASP relaxed twelve defect structures with PBEsol, and then, with r²SCAN+rVV10, the best at each charge that the defect held. A relaxation stops, often at its first step in the second functional, once it is predicted to gain under 4 meV more in the first or 8 meV in the second, and that gain is counted. One that runs out of steps may have up to 50 meV left. The size correction (after Kumagai and Oba) uses a static permittivity of 10.4. Of three sites it is on the one that is lowest at a charge of −1, by 0.07 and 0.10 eV in PBEsol. Its other charges were started only there, and on another site its levels may differ.", "Aligned by the mean electrostatic potential, HSE06's valence-band top lies 0.23 eV below r²SCAN+rVV10's, and its conduction-band bottom 0.21 eV above r²SCAN+rVV10's, whose gap is 1.03 eV with the supercell's settings. These values leave out spin–orbit coupling, which narrows the ground state's gap by 0.21 eV. Unless it is said below, a deep level stays put while those edges move, so its depth changes by that edge's shift.", "The level (0/−1) is shallow: no deeper state of its hole was found by a search that began in PBEsol, and a hydrogen-like model with a calculated band mass of 0.42 free-electron masses binds it by roughly 0.053 eV.", "At a charge of −1, it has 2 Se at 2.54 Å and 2 Te at 2.78 Å, where Cd had 2 Se at 2.66 Å and 2 Te at 2.82 Å.", "These energies put the crystal 7 meV per atom above its competing phases of other formulas, which is within the functional's error, so it is taken as level with them, which narrows the chemical potentials' range or fixes them.", "With the Fermi level at the valence-band top, the formation energy is 2.04 eV at a charge of +1. By these runs that charge is never stable, and in a larger cell the defect may not keep it.", "With the Fermi level less than 0.36 eV below the conduction-band bottom its energy is below zero, so it would form until it had pushed the Fermi level back."]}, "run_times": {"this_property": ["Our DFT code, r²SCAN single point, 2 runs (12 atoms): 49 s (3×3×3 k-mesh) and 52 s (108 k-points) on 4 vCPUs.", "Our DFT code, r²SCAN single point with band energies, 2 runs (12 atoms, 3×3×3 k-mesh): 15 s (bands at 5 k-points) and 65 s (bands at 80 k-points) on 4 vCPUs.", "Our DFT code, HSE06 single point (12 atoms, 36 k-points): 3.1 min on 16 vCPUs (AMD EPYC).", "Our DFT code, r²SCAN single point with band energies (12 atoms, 60 k-points, bands at 4 k-points): 60 s on 4 vCPUs (Intel Xeon Platinum 8259CL).", "Our DFT code, r²SCAN DFPT Γ-point phonons, permittivity and Born charges with their ground state (12 atoms, 4×4×4 k-mesh, 6×6×6 k-mesh for the density and further k-points of its own for the field's response): 17 s on one H100 GPU.", "pydefect, finite-size charge corrections, 11 runs: 2 s each on 4 vCPUs (Intel Xeon), summing to 22 s.", "Its runs, timed or not, include those on the perfect crystal, and any on an element, but not those behind its hull of competing phases."]}}